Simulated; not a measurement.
{"formula": "Y4SbAsS2", "space_group": "P2/m", "property": "plasma frequency and Fermi velocity", "method": {"name": "r²SCAN", "program": "The DFT code and BoltzTraP2 26.3.1", "known_error": "In our tests on 28 metals, its plasma frequencies missed the measured ones by 13% in the median and were mostly too high, most of all in the magnets Fe and FeSn, at 1.7 and 2.6 times the measured."}, "notes": ["BoltzTraP2 interpolated the bands from 784 irreducible k-points. The sums over the Fermi surface are at 300 K, without spin–orbit coupling. The plasma frequency is Drude's, unscreened. All electrons are taken to have one mean free path λ, which isn't calculated. Correlations that make electrons heavier are left out."], "values": {"plasma_frequency_eV": 3.92, "rms_fermi_velocity_1e5_m_per_s": 6.5, "resistivity_times_mean_free_path_1e-16_ohm_m2": 21.8, "lowest_plasma_frequency_eV": 3.78, "highest_plasma_frequency_eV": 4.18, "resistivity_times_mean_free_path_along_best_axis_1e-16_ohm_m2": 19.6, "resistivity_times_mean_free_path_along_worst_axis_1e-16_ohm_m2": 23.2}, "structure": {"cell": {"a": 7.047, "b": 4.09, "c": 7.121, "beta": 109.55}, "sites": [["Y", "2m", 0.256, 0, 0.7412], ["Y", "2n", 0.2657, 0.5, 0.2667], ["Sb", "1a", 0, 0, 0], ["As", "1f", 0, 0.5, 0.5], ["S", "1e", 0.5, 0.5, 0], ["S", "1g", 0.5, 0, 0.5]], "relaxed_in": "r²SCAN", "starting_structure": "a calculated one from the Alexandria database"}, "ground_state": {"method": "r²SCAN", "program": "dft", "energy_above_hull_meV_per_atom": 43, "magnetic_order": "none"}, "notes_on_the_results": {"notes": ["The plasma frequency is 4.18 eV along a, 3.80 along b and 3.78 normal to the ab plane, with a root mean square of 3.92. On their own k-mesh, these sums have 0.34 states per eV and atom at the Fermi level.", "The resistivity times λ is 19.6 × 10⁻¹⁶ Ω m² at 2° from a, 23.0 along b and 23.2 at 2° from the normal to the ab plane, with a harmonic mean of 21.8."]}, "run_times": {"this_property": ["r²SCAN single point with band energies, 5 runs (8 atoms, 240 k-points): from 10 s (bands at 288 k-points) to 17 s (bands at 784 k-points) on 16 vCPUs (AMD EPYC), summing to 65 s.", "BoltzTraP2, band interpolation and Boltzmann transport, 3 runs (8 atoms, 4 bands): from 5 s (113 irreducible k-points) to 8 s (784 irreducible k-points) on 4 vCPUs (AMD EPYC), summing to 18 s.", "Together these used 19 vCPU-minutes."]}}